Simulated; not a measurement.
{"formula": "RbNdMnTe3", "space_group": "Cmcm", "property": "magnetic ground state among collinear orders", "method": {"name": "r²SCAN+rVV10", "program": "our DFT code", "known_error": "On insulators without a U in our tests, it told rightly whether a magnet has a net moment or is an antiferromagnet in 124 of 135, missed measured ordered moments by 0.4 μB on average, and gave an order to 9 of 22 that really have none. Its competing phases and elements may have used any of our builds. Put on one zero, their energies agreed within 0.13 meV per atom in nine of ten, but about one magnetic run in fifty ended in another state."}, "notes": ["The moments are spins alone, and a site's is that within a sphere whose radius is about 0.4 of its atom's shortest bond.", "The values with spin–orbit coupling rest on a further run, with no atom moved and the spins started along c. All the others leave it out. That run, and the one without it on the same k-points, are VASP's in r²SCAN, since our DFT code can't add it with our PAW files that hold 4f electrons in the core. VASP's hold them there too.", "Nd is calculated as trivalent, with its 4f electrons held in the core, so their moment and levels are left out. Its PAW file is pslibrary's, regenerated with an added f projector that was set by agreement with VASP.", "Without a U, the gap in r²SCAN+rVV10 of a compound with moments on an open d shell can be several times too narrow.", "With spin–orbit coupling a gap in r²SCAN+rVV10 is usually too narrow, so it needn't be nearer the real one than the gap without.", "The ground state's values with spin–orbit coupling are our DFT code's without it, plus the changes that VASP finds in r²SCAN, since our DFT code can't add it with our PAW files that hold 4f electrons in the core."], "caution": "Some of these results are doubtful; see the notes after them.", "structure": {"cell": {"a": 4.509, "b": 15.88, "c": 11.973}, "sites": [["Rb", "4c", 0, 0.2544, 0.25], ["Nd", "4a", 0, 0, 0], ["Mn", "4c", 0, 0.5381, 0.25], ["Te", "4c", 0, 0.9353, 0.25], ["Te", "8f", 0, 0.3676, 0.5625]], "relaxed_in": "r²SCAN+rVV10", "starting_structure": "a calculated one, made by putting other elements into a structure from the Materials Project or the Crystallography Open Database and relaxing it with the learned potential PET-OMat"}, "values": {"magnetic_order_without_4f_moments": "antiferromagnetic", "kind_of_order_is_decided_in_this_method": true, "net_moment_without_4f_moments_μB_per_formula_unit": 0.0, "site_moments_without_4f_moments_μB": {"Mn": [4.28, -4.28]}, "with_spin_orbit": {"sizes_of_spin_moments_without_4f_moments_μB": {"Mn": 4.28}}, "without_it_on_the_same_k_points": {"sizes_of_spin_moments_without_4f_moments_μB": {"Mn": 4.28}}, "list_of_orders": [{"order": "the ground state's order (spins opposed in all of the Mn–Mn pairs at 4.53 Å, none at 6.12 Å and half at 8.25 Å)", "energy_meV_per_magnetic_atom": -52}, {"order": "spins opposed in all of the Mn–Mn pairs at 4.53 Å, half at 6.12 Å and half at 8.25 Å", "energy_meV_per_magnetic_atom": -42}, {"order": "spins opposed in none of the Mn–Mn pairs at 4.53 Å, all at 6.12 Å and none at 8.25 Å", "energy_meV_per_magnetic_atom": -34}, {"order": "spins opposed in none of the Mn–Mn pairs at 4.53 Å, all at 6.12 Å and all at 8.25 Å", "energy_meV_per_magnetic_atom": -33}, {"order": "parallel spins", "energy_meV_per_magnetic_atom": 0}]}, "ground_state": {"method": "r²SCAN+rVV10", "program": "our DFT code", "energy_above_hull_meV_per_atom": 2}, "notes_on_the_results": {"notes": ["By their coarse meshes of k-points, the list's energies can be several meV off.", "Spins are opposed in all of the Mn–Mn pairs at 4.51 Å and in none at 6.11 Å. The spins form alternating (110) layers, 4.3 Å apart.", "This is the lowest state found from nine collinear starts. The list's distances and energies, per Mn, are from rougher runs with fewer k-points, on the structure relaxed from parallel spins. With the two compared states relaxed and with the full k-points, this state lies 53 meV per Mn below parallel spins. The list leaves out further states, from −32 up.", "The ground state's band edges weren't searched for again with spin–orbit coupling, so its gap with that may be too wide."]}}